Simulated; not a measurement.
{"formula": "Be2SeS", "space_group": "I-42d", "property": "Pockels effect", "method": {"name": "r²SCAN perturbation theory for χ⁽²⁾, the Raman tensors, the Born charges and the vibrations at Γ, in a clamped cell at 0 K and at low optical frequency", "program": "The DFT code for χ⁽²⁾, the Raman tensors and the refractive indices for the vibrations, the Born charges and the clamped permittivity for the crystal's structure, with our own scripts for combining those by Veithen, Gonze and Ghosez's formula", "known_error": "In our tests on ten bulk crystals with gaps over 1.5 eV in r²SCAN, a main entry was typically 16% from the measured one and 0.6 to 1.3 times it, but three or four times off against films of AlN and GaN, and other entries were rougher."}, "notes": ["r is in Voigt's notation, with x, y and z along a, b and c. Symmetry gives the entries that aren't listed, and all change sign in the inverted crystal.", "Each largest value is over all polarisations of the light and directions of the field. The field's sense, which isn't given, is the one that makes r positive, and its parts' signs follow that.", "A field E changes the refractive index n by −n³rE/2.", "The remaining notes are on the crystal's structure and ground state.", "The gap in r²SCAN is typically 20 to 30% too narrow, by our tests."], "structure": {"cell": {"a": 5.015, "c": 10.022}, "sites": [["Be", "8d", 0.268, 0.25, 0.125], ["Se", "4a", 0, 0, 0], ["S", "4b", 0, 0, 0.5]], "relaxed_in": "r²SCAN", "starting_structure": "a calculated one from the Alexandria database"}, "values": {"largest_r_pm_per_V": 0.33, "largest_n3r_pm_per_V": 4.05, "largest_n3r_over_the_permittivity_along_the_field_pm_per_V": 0.55, "of_the_largest_r": {"light_polarised": "at θ = 55° from z and φ = 45° from x", "field": "at θ = 53° from z and φ = 45° from x", "electrons_part_pm_per_V": -0.52, "ions_part_pm_per_V": 0.86, "clamped_permittivity_along_the_field": 7.31, "vibrations_that_give_most": [{"frequency_cm-1": 535, "part_pm_per_V": 0.48, "kinetic_energy": "80% on Be and 18% on S"}, {"frequency_cm-1": 535, "part_pm_per_V": 0.23, "kinetic_energy": "80% on Be and 18% on S"}]}, "r_pm_per_V": {"r63": -0.29, "r41": -0.29}, "electrons_parts_pm_per_V": {"r63": 0.45, "r41": 0.45}, "ions_parts_pm_per_V": {"r63": -0.75, "r41": -0.74}, "refractive_indices_for_light_polarised": {"across c": 2.301, "along c": 2.302}}, "ground_state": {"method": "r²SCAN", "program": "dft", "energy_above_hull_meV_per_atom": 10, "magnetic_order": "none"}, "notes_on_the_results": {"notes": ["The electrons' response keeps r²SCAN's own gap, which is about 3.3 eV on its k-mesh, though a mesh can miss the band edges. The cell is clamped, as above its acoustic resonances, so the part that a piezoelectric strain adds is left out.", "The product n³r is largest for about the same light and field as r.", "The ratio of n³r to the clamped permittivity along the field is largest for about the same light and field as r.", "The structure was relaxed with older ones. The vibrations and the Born charges have the older ones too."]}, "run_times": {"this_property": ["r²SCAN DFPT Γ-point phonons, permittivity and Born charges with their ground state (8 atoms, 75 k-points, 75-point k-mesh for the density and further k-points of its own for the field's response): 25 s on 4 vCPUs (AMD EPYC).", "r²SCAN DFPT Raman tensors and χ⁽²⁾ with their ground state (8 atoms, 3×3×3 k-mesh, further k-points of its own for the field's response): 60 s on 16 vCPUs (Intel Xeon).", "Together these used 18 vCPU-minutes."]}}